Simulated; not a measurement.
{"formula": "Ti3NbC2", "space_group": "R-3m", "property": "orbital make-up of the electronic states", "method": {"name": "r²SCAN, with Löwdin's projections of the states", "program": "our DFT code", "known_error": "In our tests on 61 crystals, our DFT code and VASP agreed within 0.05 eV on a centre and 1 point on a share nine times in ten, but another choice of orbitals often changes a share by 10 to 60% of itself, and typically moves a centre by 0.1 eV, or by 0.3 for an early metal's d and 0.7 for a metal's p."}, "notes": ["Our DFT code projects the states on free atoms' orbitals, made orthogonal by Löwdin's method, and our own script averages over energy, so counts and shares are approximate.", "A shell's centre is the mean energy of the middle 80% of its filled states, over all its element's atoms, and its marks are the means around their 10% and 90% points. Its count includes its share of the bonds, so a formally empty shell has one too.", "Energies are from the Fermi level, and states are counted down to −17 eV. A shell may have gaps between its marks, so its centre is a mean and needn't be a level. Weight in a distant band can pull a mark far out, and the centre too.", "Densities of states are of both spins, and are converged to about 5%, except beside narrow peaks and in dips. Those at the Fermi level are averaged over about 0.1 eV, so beside a steep edge they take in its tail.", "The rest of the states lies in shells that aren't named, such as most elements' outer s, or in no orbital, as between the atoms. Most metals' empty p shells aren't projected on, so their neighbours' counts and shares take in part of that weight."], "structure": {"cell": {"a": 6.197, "c": 14.549}, "sites": [["Ti", "18h", 0.1658, 0.8342, 0.0784], ["Nb", "6c", 0, 0, 0.2522], ["C", "3a", 0, 0, 0], ["C", "9e", 0.5, 0, 0]], "relaxed_in": "r²SCAN", "starting_structure": "a calculated one from the Alexandria database"}, "values": {"filled_shells": {"Ti 3d": {"electrons_per_atom": 2.8, "centre_eV": -2.16, "lower_mark_eV": -6.1, "upper_mark_eV": -0.3}, "Nb 4d": {"electrons_per_atom": 4.2, "centre_eV": -2.76, "lower_mark_eV": null, "upper_mark_eV": -0.7}, "C 2p": {"electrons_per_atom": 3.3, "centre_eV": -3.92, "lower_mark_eV": -5.2, "upper_mark_eV": -2.5}}, "states_at_the_fermi_level_per_eV_per_atom": 0.74, "mean_states_per_eV_per_atom_in_ranges_from_the_fermi_level": {"−1.5 to 0 eV": 0.67, "−0.3 to 0 eV": 0.6, "0 to 0.3 eV": 0.79, "0 to 1.5 eV": 0.73}, "shares_at_the_fermi_level_percent": {"Ti 3d": 71, "Nb 4d": 17, "C 2p": 4, "the rest": 8}, "states_at_the_fermi_level_per_eV_per_atom_of_its_element": {"Ti 3d": 1.05, "Nb 4d": 0.75, "C 2p": 0.091}}, "ground_state": {"method": "r²SCAN", "program": "our DFT code", "energy_above_hull_meV_per_atom": 79, "magnetic_order": "none"}, "repeats": [{"of": "the analysis of the shells", "report": ["Where the record gives no value, any figure that this repeat has for it isn't a value either.", "Our own script projected VASP's r²SCAN states of our DFT code's structure on free atoms' orbitals, made orthogonal by Löwdin's method, so counts and shares are approximate.", "Filled states per atom, of the shells that this analysis covers, with their centre, and in brackets their mean energies around the 10% and the 90% mark: Ti 3d, 2.8 electrons at −2.16 eV (−6.12 to −0.34); Nb 4d, 4.2 electrons at −2.76 eV (−7.13 to −0.66); C 2p, 3.3 electrons at −3.92 eV (−5.24 to −2.52).", "Energies are from the Fermi level, and states are counted down to −17 eV. A shell may have gaps between its marks, and a little weight in a distant band can pull either one far out."]}, {"of": "the analysis of the Fermi level", "report": ["Where the record gives no value, any figure that this repeat has for it isn't a value either.", "Our own script projected VASP's r²SCAN states of our DFT code's structure on free atoms' orbitals, made orthogonal by Löwdin's method, so counts and shares are approximate.", "States at the Fermi level, per eV and per atom of each element: Ti 3d 1.044, Nb 4d 0.747 and C 2p 0.091. So the states there are 71% Ti 3d, 17% Nb 4d, 4% C 2p and 8% in other orbitals.", "All the states, of both spins, per eV and atom: 0.737 at the Fermi level. Below it they average 0.596 over 0.3 eV and 0.676 over 1.5 eV, and above it 0.790 and 0.732.", "Within 1.5 eV of the Fermi level, and averaged over about 0.1 eV, that density is highest (1.06) at −1.30 eV, and stays above half of that from −1.98 to −0.83 eV, which reaches beyond those 1.5 eV. It is lowest (0.28) at −0.65 eV."]}], "notes_on_the_results": {"notes": ["Part of Nb 4d lies far down, among the s bands, which pull its lower mark down to −7.1 eV, so that isn't given as a value.", "Within 1.5 eV of the Fermi level the density of states, per eV and atom and averaged over about 0.1 eV, is highest (1.06) at −1.30 eV. It stays above half of that from −1.98 to −0.83 eV, which reaches beyond those 1.5 eV. Within 1.5 eV of the Fermi level it is lowest (0.28) at −0.65 eV."]}, "run_times": {"this_property": ["Our DFT code, r²SCAN single point with density of states (12 atoms, 7×7×7 k-mesh, 13×13×13 k-mesh for the density of states): 21 s on 16 vCPUs (AMD EPYC)."]}}